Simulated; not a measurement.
{"formula": "C14H21NO", "space_group": "P2_1", "property": "electric field gradients and quadrupole couplings", "method": {"name": "r²SCAN+rVV10", "program": "dft", "known_error": "In our tests on 74 crystals, 83 quadrupole couplings of various elements lay typically 10% from the measured ones, and within 25% four times in five, though small ones can be far off."}, "notes": ["The gradients are for atoms at rest. Vzz is the tensor's principal value of largest size. A coupling is the size of eQVzz/h, for the isotope's tabulated quadrupole moment Q (Stone, IAEA, INDC(NDS)-0833, 2021). A site's number counts its element's sites in the structure's order.", "Our tests had no ²H, and no ¹⁴N in a molecule. Where water or a CH₃, NH₃ or NH₄ group turns, a measured coupling is an average, and can be far smaller.", "The remaining notes are on the crystal's structure and ground state.", "In a crystal of molecules, the gap in r²SCAN+rVV10 was typically 35 to 45% narrower than by G₀W₀ in our tests."], "caution": "Some of these results are doubtful; see the notes after them.", "values": {"sites": {"C1": {"Vzz_1e21_V_per_m2": -0.26, "asymmetry": 0.94}, "C2": {"Vzz_1e21_V_per_m2": -0.28, "asymmetry": 0.66}, "C3": {"Vzz_1e21_V_per_m2": -0.53, "asymmetry": 0.51}, "C4": {"Vzz_1e21_V_per_m2": 0.61, "asymmetry": 0.71}, "C5": {"Vzz_1e21_V_per_m2": -0.44, "asymmetry": 0.75}, "C6": {"Vzz_1e21_V_per_m2": -0.59, "asymmetry": 0.34}, "C7": {"Vzz_1e21_V_per_m2": 3.86, "asymmetry": 0.3}, "C8": {"Vzz_1e21_V_per_m2": -0.87, "asymmetry": 0.63}, "C9": {"Vzz_1e21_V_per_m2": -2.19, "asymmetry": 0.21}, "C10": {"Vzz_1e21_V_per_m2": 2.28, "asymmetry": 0.55}, "C11": {"Vzz_1e21_V_per_m2": -0.77, "asymmetry": 0.77}, "C12": {"Vzz_1e21_V_per_m2": 5.12, "asymmetry": 0.22}, "C13": {"Vzz_1e21_V_per_m2": -0.64, "asymmetry": 0.86}, "C14": {"Vzz_1e21_V_per_m2": 2.28, "asymmetry": 0.54}, "H1": {"Vzz_1e21_V_per_m2": 2.7, "asymmetry": 0.02, "isotope": "2H", "quadrupole_coupling_size_MHz": 0.187, "highest_NQR_line_MHz": 0.141}, "H2": {"Vzz_1e21_V_per_m2": 2.76, "asymmetry": 0.01, "isotope": "2H", "quadrupole_coupling_size_MHz": 0.191, "highest_NQR_line_MHz": 0.144}, "H3": {"Vzz_1e21_V_per_m2": 2.68, "asymmetry": 0.03, "isotope": "2H", "quadrupole_coupling_size_MHz": 0.185, "highest_NQR_line_MHz": 0.14}, "H4": {"Vzz_1e21_V_per_m2": 2.77, "asymmetry": 0.01, "isotope": "2H", "quadrupole_coupling_size_MHz": 0.192, "highest_NQR_line_MHz": 0.144}, "H5": {"Vzz_1e21_V_per_m2": 2.71, "asymmetry": 0.01, "isotope": "2H", "quadrupole_coupling_size_MHz": 0.187, "highest_NQR_line_MHz": 0.141}, "H6": {"Vzz_1e21_V_per_m2": 2.79, "asymmetry": 0.02, "isotope": "2H", "quadrupole_coupling_size_MHz": 0.193, "highest_NQR_line_MHz": 0.146}, "H7": {"Vzz_1e21_V_per_m2": 2.73, "asymmetry": 0.02, "isotope": "2H", "quadrupole_coupling_size_MHz": 0.188, "highest_NQR_line_MHz": 0.142}, "H8": {"Vzz_1e21_V_per_m2": 2.75, "asymmetry": 0.02, "isotope": "2H", "quadrupole_coupling_size_MHz": 0.19, "highest_NQR_line_MHz": 0.144}, "H9": {"Vzz_1e21_V_per_m2": 2.61, "asymmetry": 0.02, "isotope": "2H", "quadrupole_coupling_size_MHz": 0.18, "highest_NQR_line_MHz": 0.136}, "H10": {"Vzz_1e21_V_per_m2": 2.71, "asymmetry": 0.01, "isotope": "2H", "quadrupole_coupling_size_MHz": 0.187, "highest_NQR_line_MHz": 0.141}, "H11": {"Vzz_1e21_V_per_m2": 2.8, "asymmetry": 0.03, "isotope": "2H", "quadrupole_coupling_size_MHz": 0.194, "highest_NQR_line_MHz": 0.147}, "H12": {"Vzz_1e21_V_per_m2": 2.77, "asymmetry": 0.01, "isotope": "2H", "quadrupole_coupling_size_MHz": 0.191, "highest_NQR_line_MHz": 0.144}, "H13": {"Vzz_1e21_V_per_m2": 2.67, "asymmetry": 0.01, "isotope": "2H", "quadrupole_coupling_size_MHz": 0.185, "highest_NQR_line_MHz": 0.139}, "H14": {"Vzz_1e21_V_per_m2": 2.74, "asymmetry": 0.02, "isotope": "2H", "quadrupole_coupling_size_MHz": 0.189, "highest_NQR_line_MHz": 0.143}, "H15": {"Vzz_1e21_V_per_m2": 2.74, "asymmetry": 0.05, "isotope": "2H", "quadrupole_coupling_size_MHz": 0.189, "highest_NQR_line_MHz": 0.144}, "H16": {"Vzz_1e21_V_per_m2": 2.77, "asymmetry": 0.05, "isotope": "2H", "quadrupole_coupling_size_MHz": 0.191, "highest_NQR_line_MHz": 0.146}, "H17": {"Vzz_1e21_V_per_m2": 2.76, "asymmetry": 0.0, "isotope": "2H", "quadrupole_coupling_size_MHz": 0.19, "highest_NQR_line_MHz": 0.143}, "H18": {"Vzz_1e21_V_per_m2": 2.72, "asymmetry": 0.06, "isotope": "2H", "quadrupole_coupling_size_MHz": 0.188, "highest_NQR_line_MHz": 0.144}, "H19": {"Vzz_1e21_V_per_m2": 2.72, "asymmetry": 0.01, "isotope": "2H", "quadrupole_coupling_size_MHz": 0.188, "highest_NQR_line_MHz": 0.141}, "H20": {"Vzz_1e21_V_per_m2": 2.76, "asymmetry": 0.01, "isotope": "2H", "quadrupole_coupling_size_MHz": 0.19, "highest_NQR_line_MHz": 0.143}, "H21": {"Vzz_1e21_V_per_m2": 2.73, "asymmetry": 0.02, "isotope": "2H", "quadrupole_coupling_size_MHz": 0.189, "highest_NQR_line_MHz": 0.143}, "O": {"Vzz_1e21_V_per_m2": -17.2, "asymmetry": 0.22, "isotope": "17O", "quadrupole_coupling_size_MHz": 10.7, "highest_NQR_line_MHz": 3.17}, "N": {"Vzz_1e21_V_per_m2": -11.3, "asymmetry": 0.01, "Vzz_axis": "at 70° to its shortest bond (to C)", "isotope": "14N", "quadrupole_coupling_size_MHz": 5.59, "highest_NQR_line_MHz": 4.2}}}, "structure": {"cell": {"a": 9.144, "b": 6.676, "c": 9.614, "beta": 101.36}, "sites": [["C", "2a", 0.0004, 0, 0.3866], ["C", "2a", 0.0402, 0.2877, 0.2305], ["C", "2a", 0.073, 0.6762, 0.7009], ["C", "2a", 0.0734, 0.8578, 0.2967], ["C", "2a", 0.1142, 0.1474, 0.1397], ["C", "2a", 0.1879, 0.9686, 0.2264], ["C", "2a", 0.2554, 0.8255, 0.1387], ["C", "2a", 0.3089, 0.1387, 0.7703], ["C", "2a", 0.3811, 0.7218, 0.1841], ["C", "2a", 0.3774, 0.2889, 0.6785], ["C", "2a", 0.4228, 0.9708, 0.8185], ["C", "2a", 0.4392, 0.5691, 0.097], ["C", "2a", 0.4668, 0.8762, 0.6864], ["C", "2a", 0.4645, 0.5409, 0.3945], ["H", "2a", 0.0124, 0.2916, 0.7866], ["H", "2a", 0.0127, 0.9134, 0.8333], ["H", "2a", 0.0294, 0.0905, 0.0514], ["H", "2a", 0.081, 0.4189, 0.5652], ["H", "2a", 0.0859, 0.0566, 0.4746], ["H", "2a", 0.1223, 0.7775, 0.6337], ["H", "2a", 0.1265, 0.3535, 0.3138], ["H", "2a", 0.129, 0.734, 0.3609], ["H", "2a", 0.1643, 0.6217, 0.7839], ["H", "2a", 0.1968, 0.2284, 0.0927], ["H", "2a", 0.1957, 0.7958, 0.031], ["H", "2a", 0.2063, 0.0725, 0.7104], ["H", "2a", 0.2763, 0.0226, 0.3125], ["H", "2a", 0.2817, 0.2147, 0.8625], ["H", "2a", 0.3162, 0.2875, 0.5686], ["H", "2a", 0.3485, 0.5069, 0.3984], ["H", "2a", 0.3674, 0.8115, 0.6193], ["H", "2a", 0.3746, 0.4406, 0.7197], ["H", "2a", 0.3809, 0.8584, 0.8828], ["H", "2a", 0.4551, 0.2529, 0.2817], ["H", "2a", 0.4747, 0.0527, 0.4962], ["O", "2a", 0.3823, 0.5258, 0.9747], ["N", "2a", 0.4664, 0.7386, 0.3262]], "relaxed_in": "r²SCAN+rVV10", "starting_structure": "a measured one from the Crystallography Open Database"}, "ground_state": {"method": "r²SCAN+rVV10", "program": "dft", "energy_above_hull_meV_per_atom": 133, "magnetic_order": "none"}, "notes_on_the_results": {"notes": ["Among the atoms of N, Vzz lies along 2 different directions.", "By Löwdin's projections, N's p orbital along the axis of Vzz holds 1.69 electrons, and the two across it 1.12 each on average. These counts move charge from anions to cations, so they compare only between sites with like neighbours, and to about 0.03 electron. In our tests such counts followed large changes of a gradient, but not always those of about 10%.", "Where the asymmetry is near 1, Vzz's sign and axis say little.", "The remaining notes are on the crystal's structure and ground state.", "Its volume ends 5% smaller than in the measured structure from which it began. The calculation leaves out thermal and zero-point expansion."]}, "run_times": {"this_property": ["r²SCAN+rVV10 single point with electric field gradients (74 atoms, 72 k-points): 30 s on 16 vCPUs (AMD EPYC).", "r²SCAN+rVV10 single point (74 atoms, 72 k-points): 44 s on 16 vCPUs (AMD EPYC).", "Together these used 20 vCPU-minutes."]}}